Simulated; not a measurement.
{"formula": "TlC3H2S", "space_group": "P-1", "property": "large polarons", "method": {"name": "r²SCAN, by Fröhlich's model and Feynman's solution of it, from the band masses, the Born charges and the vibrations at Γ", "program": "dft", "known_error": "In our tests on six simple semiconductors and halides, the electrons' coupling lay within 20% of the value that follows from measurements in five (listed by Devreese, arXiv:cond-mat/0004497) and was half of it in CuCl (whose measured phonon we took from memory), and holes, edges of d or f bands and compounds of Pb, Bi or Po weren't tested."}, "notes": ["Spin–orbit coupling is left out. Where an edge is made of the levels of Tl, other than s levels, it can change that carrier's mass severalfold, and the other values change with the mass.", "Masses are in electron masses, at the polar phonons' energy from each band edge, and α is the Fröhlich coupling. The model leaves out short-range forces, which can trap a carrier whatever its α.", "Here k is in the reciprocal vectors of the cell that is given.", "The remaining notes are on the crystal's structure and ground state.", "The gap in r²SCAN is typically 20 to 30% too narrow, by our tests.", "With spin–orbit coupling a gap in r²SCAN is usually too narrow, so it needn't be nearer the real one than the gap without."], "structure": {"cell": {"a": 6.598, "b": 6.981, "c": 9.55, "alpha": 71.03, "beta": 86.77, "gamma": 89.52}, "sites": [["Tl", "2i", 0.0426, 0.1181, 0.1377], ["Tl", "2i", 0.4995, 0.384, 0.8578], ["C", "2i", 0.0182, 0.5187, 0.3473], ["C", "2i", 0.1168, 0.3611, 0.6], ["C", "2i", 0.1346, 0.3789, 0.4507], ["C", "2i", 0.3637, 0.8625, 0.5953], ["C", "2i", 0.3782, 0.8824, 0.4457], ["C", "2i", 0.4849, 0.9793, 0.6534], ["H", "2i", 0.2092, 0.2514, 0.6768], ["H", "2i", 0.2567, 0.7531, 0.6684], ["H", "2i", 0.2825, 0.7879, 0.4059], ["H", "2i", 0.2396, 0.2819, 0.4147], ["S", "2i", 0.0407, 0.5401, 0.1577], ["S", "2i", 0.4614, 0.9589, 0.8425]], "relaxed_in": "r²SCAN", "starting_structure": "a measured one from the Crystallography Open Database"}, "values": {"electron_frohlich_coupling": null, "electron_polaron_binding_meV": null, "electron_polaron_mass_m_e": null, "hole_frohlich_coupling": 3.82, "hole_polaron_binding_meV": 58, "hole_polaron_mass_m_e": 3.7, "mean_longitudinal_polar_phonon_meV": 14}, "ground_state": {"method": "r²SCAN", "program": "dft", "energy_above_hull_meV_per_atom": 143, "magnetic_order": "none"}, "notes_on_the_results": {"notes": ["ε∞ is 5.57 and ε₀ is 14.0, and 1/ε∞ − 1/ε₀, as a mean over directions, is 0.106. The longitudinal polar modes that screen most lie between 9 and 21 meV.", "Electrons, at a point near k = (0.01, 0.46, 0.33): the conductivity mass is 0.63, and α uses ⟨√m⟩² = 0.71. Summed over the polar modes, α is 2.91, and with a mean phonon of 14 meV the length √(ħ/2mω) is 19.5 Å. The polaron is bound by 43.1 meV, and its mass is 1.2. With the band's anisotropy, the coupling adds to the polaron's mass, to first order, as α = 3.32 would in a round band. By direction and band, the masses run from about 0.33 to 1.7 or more, so one mass stands for them only roughly. None of these numbers for the electrons counts as a value, since in r²SCAN another valley at the zone-boundary point k = (0.5, −0.5, 0), or a flat stretch of the band, lies within 0.05 eV of their edge, and the model leaves that out.", "Holes, at a point near k = (0.47, 0.18, −0.23): the conductivity mass is 1.2, and α uses ⟨√m⟩² = 1.3. Summed over the polar modes, α is 3.82, and with a mean phonon of 14 meV the length √(ħ/2mω) is 14.1 Å. The polaron is bound by 57.9 meV, and its mass is 3.7. With the band's anisotropy, the coupling adds to the polaron's mass, to first order, as α = 4.84 would in a round band. By direction and band, the masses run from about 0.58 to 3.9 or more, so one mass stands for them only roughly. At 0.30 Å⁻¹ from this edge the band is still within 0.03 eV of it, where even the heaviest fitted mass would put it 0.09 eV away. So the band is flatter along that way than the model takes it to be, or has another valley there, and these carriers' values are rough.", "Each band within 0.12 eV of an edge is calculated out to 0.4 Å⁻¹ from it, and interpolated smoothly between the calculated directions. The conductivity mass is from the carriers' mean squared speed in those bands, by Boltzmann's weights. Their kT is set to two fifths of the phonons' energy, so that a parabolic band's current would be carried at that energy.", "For the coupling and the range of masses, a band is taken as a parabola in each direction, which understates α and the polaron's mass where it flattens further out. Where it doesn't reach the phonons' energy, the parabola is fitted where it comes nearest to that, and is rough. In the coupling, a split-off band counts by its Boltzmann factor at 300 K, or is left out if it's over 0.04 eV away and flat in some direction. A polaron's mass is the conductivity mass times the factor that Feynman's whole solution gives for the ellipsoid that best fits its band."]}, "run_times": {"this_property": ["r²SCAN DFPT Γ-point phonons, permittivity and Born charges with their ground state (28 atoms, 48 k-points, further k-points of its own for the field's response): 2.5 min on 16 vCPUs (Intel Xeon).", "r²SCAN DFPT Γ-point phonons with their ground state (28 atoms, 144 k-points): 3.0 min on 16 vCPUs (Intel Xeon).", "r²SCAN single point with band energies, 7 runs (28 atoms, 24 k-points): from 8 s (bands at 1 k-point) to 45 s (bands at 393 k-points) on 16 vCPUs (Intel Xeon), summing to 2.0 min.", "Together these used 2.0 vCPU-hours."]}}